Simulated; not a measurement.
{"formula": "Sc3SiSe2", "space_group": "C2/c", "property": "electron–phonon coupling and superconductivity", "method": {"name": "Harmonic phonons and their coupling to the electrons by linear response in r²SCAN, without spin–orbit coupling, and then the isotropic Eliashberg equations, with an assumed μ* of 0.13, the conventional value (arXiv:cond-mat/9604124), which we take at the phonons' root mean square energy", "program": "dft", "known_error": "In our tests on 39 superconductors it gave 0.3 to 5.5 times the measured transition temperature, and typically 1.3 times, on 20 its λ was typically 1.5 times the value inferred from experiment, and a few metals that hardly superconduct, or don't, got transitions of up to 12 K."}, "notes": ["The mesh of phonons stands for a supercell 12 Å wide. The electrons' smearing of 0.4 eV, with which the phonons were calculated, can hide a weak charge-density wave. For the sums over the Fermi surface, the phonons and their coupling were interpolated onto a much denser mesh.", "A transition temperature of zero means that none was found down to 0.1 K."], "caution": "Some of these results are doubtful; see the notes after them.", "structure": {"cell": {"a": 6.743, "b": 11.587, "c": 6.688, "beta": 109.72}, "sites": [["Sc", "4c", 0.25, 0.25, 0], ["Sc", "8f", 0.2329, 0.0778, 0.4995], ["Si", "4e", 0, 0.9133, 0.25], ["Se", "4e", 0, 0.2538, 0.25], ["Se", "4e", 0, 0.5826, 0.25]], "relaxed_in": "r²SCAN", "starting_structure": "a calculated one from the Alexandria database"}, "values": {"electron_phonon_coupling_lambda": 0.21, "lambda_by_the_element_that_moves": {"Sc": 0.11, "Si": 0.03, "Se": 0.07}, "three_lowest_branches_share_of_lambda_percent": 7, "most_strongly_coupled_share_of_the_zone_that_gives_half_of_lambda_percent": 44, "superconducting_temperature_K": 0.0, "superconducting_temperature_at_other_mu_star_K": {"0.10": 0, "0.16": 0}, "superconducting_temperature_anisotropic_K": 0.0, "sommerfeld_coefficient_with_phonon_enhancement_mJ_per_K2_per_mol_of_formula_units": 5.5, "states_of_both_spins_at_fermi_level_per_eV_per_atom": 0.32, "plasma_energy_eV": 3.8, "root_mean_square_fermi_speed_1e6_m_per_s": 0.59, "coupling_weighted_logarithmic_mean_phonon_energy_meV": 23, "coupling_weighted_root_mean_square_phonon_energy_meV": 26, "lambda_times_mean_square_phonon_energy_meV2": 150, "phonon_energy_below_which_half_of_lambda_lies_meV": 24, "highest_phonon_energy_meV": 44}, "ground_state": {"method": "r²SCAN", "program": "dft", "energy_above_hull_meV_per_atom": 0, "magnetic_order": "none"}, "notes_on_the_results": {"notes": ["With an eighth of the points on the mesh for the Fermi surface, λ comes out 3% lower. The full mesh's density of states is within 3% of the converged one. The phonons' own mesh wasn't refined. At q = (0, 1, 0), q = (0, 1, 0.5), q = (0.5, 0.5, 0) and q = (0.5, 0.5, −0.5) in the reciprocal axes of the cell that is given, where a distortion would double the primitive cell, the phonons are merely interpolated, so an instability there could be missed."]}, "run_times": {"this_property": ["r²SCAN single point (12 atoms, 36 k-points): 11 s on 4 vCPUs (Intel Xeon Platinum 8488C).", "r²SCAN single point (12 atoms, 448 k-points): 18 s on 16 vCPUs (AMD EPYC).", "r²SCAN relaxation (12 atoms, 180 k-points, 2 steps): 24 s on 4 vCPUs (Intel Xeon 6975P-C).", "r²SCAN DFPT electron–phonon coupling with its ground state, Boltzmann resistivity and Eliashberg equations (12 atoms, 162 k-points, 6-point q-mesh, 3,072-point fine k- and q-mesh): 2.8 h on 60 vCPUs (Intel Xeon).", "Together these used 170 vCPU-hours."]}}